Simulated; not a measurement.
{"formula": "NdCdCr2O8", "space_group": "I-4m2", "property": "magnetic ground state among collinear orders", "method": {"name": "r²SCAN+U (U = 1 eV on Cr)", "program": "our DFT code", "known_error": "On oxides and halides with a U in our tests, it told rightly whether a magnet has a net moment or is an antiferromagnet in 158 of 184, missed measured ordered moments by 0.3 μB on average, and gave an order to 10 of 11 that really have none. Its competing phases and elements may have used any of our builds. Put on one zero, their energies agreed within 0.13 meV per atom in nine of ten, but about one magnetic run in fifty ended in another state."}, "notes": ["The moments are spins alone, and a site's is that within a sphere whose radius is about 0.4 of its atom's shortest bond.", "A label such as Cr1 counts that element's sites, in the structure's order.", "Nd is calculated as trivalent, with its 4f electrons held in the core, so their moment and levels are left out. Its PAW file is pslibrary's, regenerated with an added f projector that was set by agreement with VASP."], "caution": "Some of these results are doubtful; see the notes after them.", "structure": {"cell": {"a": 7.264, "c": 6.323}, "sites": [["Nd", "2a", 0, 0, 0], ["Cd", "2c", 0, 0.5, 0.25], ["Cr", "2b", 0, 0, 0.5], ["Cr", "2d", 0, 0.5, 0.75], ["O", "8i", 0.1786, 0, 0.6601], ["O", "8i", 0.3178, 0, 0.0842]], "relaxed_in": "r²SCAN+U (U = 1 eV on Cr)", "starting_structure": "a calculated one from the Alexandria database"}, "values": {"magnetic_order_without_4f_moments": "antiferromagnetic", "kind_of_order_is_decided_in_this_method": true, "net_moment_without_4f_moments_μB_per_formula_unit": 0.0, "site_moments_without_4f_moments_μB": {"Cr1": [0.04, -0.04], "Cr2": [0.74, -0.74]}, "list_of_orders": [{"order": "spins opposed in half of the Cr2–Cr2 pairs at 6.03 Å, all at 6.33 Å and none at 7.26 Å", "energy_meV_per_magnetic_atom": -2.5}, {"order": "the ground state's order (spins opposed in half of the Cr2–Cr2 pairs at 6.03 Å, all at 6.33 Å and half at 7.26 Å)", "energy_meV_per_magnetic_atom": -1.7}, {"order": "spins opposed in half of the Cr2–Cr2 pairs at 6.03 Å, all at 6.33 Å and all at 7.26 Å", "energy_meV_per_magnetic_atom": -1.0}, {"order": "parallel spins", "energy_meV_per_magnetic_atom": 0}, {"order": "spins opposed in all of the Cr2–Cr2 pairs at 6.03 Å, none at 6.33 Å and none at 7.26 Å", "energy_meV_per_magnetic_atom": 5.9}]}, "ground_state": {"method": "r²SCAN+U", "program": "our DFT code", "energy_above_hull_meV_per_atom": 30}, "notes_on_the_results": {"notes": ["By their coarse meshes of k-points, the list's energies can be several meV off.", "Spins are opposed in half of the Cr2–Cr2 pairs at 6.03 Å and in all at 6.32 Å. The spins form alternating (101) layers, 4.8 Å apart.", "No state is clearly lower than this one, of those found from 14 collinear starts. The list's distances and energies, per magnetic atom, are from rougher runs with fewer k-points, on the structure relaxed from parallel spins. With the two compared states relaxed and with the full k-points, this state lies 1.8 meV per magnetic atom below parallel spins. The list leaves out further states, from +5.6 up. The atoms that count as magnetic here are half of the Cr.", "The electrons with a U may settle in several states, and this is the lowest that a search found in this cell.", "In our tests on oxides of tetravalent or pentavalent Cr, so narrow a gap in r²SCAN with a U was typically a quarter of HSE06's. So it may be several times too narrow, though the only one that we could set against measurement was too wide."]}}